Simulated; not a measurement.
{"formula": "Pd5Sn3", "space_group": "Cmmm", "property": "optical response and colour of a metal", "method": {"name": "r²SCAN", "program": "dft", "known_error": "In our tests on 21 metals, its reflectance near 633 nm missed the measured one by 4 percentage points in the median, but by 19 to 28 in copper, TiN and AuAl₂, and in an earlier test by 38 in VN."}, "notes": ["The spectrum is that of independent particles, without local fields or spin–orbit coupling. The free electrons' damping isn't calculated, but taken as 0.1 eV. The transitions between bands are smeared by 0.1 eV, and their lifetimes, which would smooth peaks and dips, are left out.", "A reflectance is a flat surface's at normal incidence, and the colour is that of its mirror reflection in daylight. They and ε are means over polarisations. The film is free-standing and has that mean ε, and the sunlight is AM1.5G. The sphere is far smaller than the wavelength, and a value for a range is a mean over photon energy.", "The lowest plasmon is taken as the first energy at which ε₁ rises through zero with an ε₂ under 2, or under 5 if that zero is sharp. The strongest peak of energy loss can lie far higher. Over 8 eV ε₁ often grazes zero, so the plasmon can be many eV wide, and another zero could have counted. Its energy hasn't been tested against measurement."], "caution": "The crystal's structure or ground state is in some doubt; see the notes after the results.", "structure": {"cell": {"a": 7.281, "b": 8.64, "c": 4.356}, "sites": [["Pd", "2a", 0, 0, 0], ["Pd", "4e", 0.25, 0.25, 0], ["Pd", "4h", 0.2964, 0, 0.5], ["Sn", "2b", 0.5, 0, 0], ["Sn", "4j", 0, 0.2024, 0.5]], "relaxed_in": "r²SCAN", "starting_structure": "a calculated one from the Alexandria database"}, "values": {"unscreened_plasma_energy_of_free_electrons_eV": 5.59, "least_unscreened_plasma_energy_over_polarisations_eV": 4.86, "polarisation_of_plasmon_and_onset": "along c", "lowest_plasmon_eV": 12.88, "interband_onset_eV": null, "reflectance_percent": {"450 nm": 43, "550 nm": 55, "633 nm": 58, "650 nm": 59}, "permittivity_at_633_nm": {"ε1": -4.8, "ε2": 15}, "interband_ε2": {"0.5 eV": 50, "0.75 eV": 32, "1 eV": 24, "1.25 eV": 20, "1.5 eV": 20, "2 eV": 15, "3 eV": 10, "5 eV": 8.7}, "plasmonic_quality_−ε1/ε2_at_633_nm": 0.31, "colour_CIELAB": {"L*": 79, "a*": -1, "b*": 11, "C*": 11}, "sunlight_absorbed_by_an_opaque_piece_percent": 38, "daylight_through_a_10_nm_film_percent": 31, "width_of_hyperbolic_range_eV": 0.0, "absorption_of_a_small_sphere_in_water_um2_per_um3": {"400 to 700 nm": 22, "700 to 1350 nm": 5.7}, "mean_interband_ε2_from_800_to_2500_nm": 27}, "ground_state": {"method": "r²SCAN", "program": "dft", "energy_above_hull_meV_per_atom": 65, "magnetic_order": "none"}, "notes_on_the_results": {"notes": ["The free electrons' plasma energy is 5.59 eV (4.9 along a, 5.3 along b and 6.5 along c). The plasmon is given for light polarised along c, where the crystal conducts best. That polarisation's ε₁ first rises through zero at 2.66 eV, but with an ε₂ of 8.8 that is too damped to count as a plasmon. The lowest zero that is sharp, or has little loss, is the plasmon at 12.88 eV.", "For light polarised along c, the ε₂ of the transitions between bands is already over 1 at 0.3 eV, the lowest energy that is looked at, so no onset is given. A clear window, in which it stays under 1 just above the plasmon, is looked for only where the plasmon lies under 5 eV.", "At 633 nm, depending on the polarisation, it reflects 57% along a, 56% along b and 62% along c, a contrast of 7 points by the unrounded values.", "The absorption of a small sphere of it in water has no strong, clear peak between 0.5 and 5 eV, but rises to 50 μm² per μm³ by 5 eV. The sphere's plasmon needs ε₁ near −3.5 and a small ε₂.", "From 2.66 eV to 3.95 eV, ε₁ is negative for one polarisation and positive for another, and that is the widest of several such stretches. But to count as hyperbolic it has to be larger in size than ε₂ in both, and no such range is 0.05 eV wide. Within that stretch it comes nearest at 3.25 eV, where ε is −2.1 + 10i along a, 1.9 + 8.9i along b and 0.21 + 9.1i along c.", "The remaining notes are on the crystal's structure and ground state.", "The crystal lies 65 meV per atom above another structure of this formula, one built by analogy with a form of Pd₅Pb₃, in space group C2/c."]}, "run_times": {"this_property": ["r²SCAN single point with independent-particle optics (8 atoms, 448 k-points, 112-point k-mesh for the optics, 134 bands, k·p interpolation between the k-points): 2.3 min on 4 vCPUs (Intel Xeon)."]}}